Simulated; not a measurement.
{"formula": "Ca2Pd3ZnGe4", "space_group": "P-4m2", "property": "optical response and colour of a metal", "method": {"name": "r²SCAN", "program": "dft", "known_error": "In our tests on 21 metals, its reflectance near 633 nm missed the measured one by 4 percentage points in the median, but by 19 to 28 in copper, TiN and AuAl₂, and in an earlier test by 38 in VN."}, "notes": ["The spectrum is that of independent particles, without local fields or spin–orbit coupling. The free electrons' damping isn't calculated, but taken as 0.1 eV. The transitions between bands are smeared by 0.1 eV, and their lifetimes, which would smooth peaks and dips, are left out.", "A reflectance is a flat surface's at normal incidence, and the colour is that of its mirror reflection in daylight. They and ε are means over polarisations. The film is free-standing and has that mean ε, and the sunlight is AM1.5G. The sphere is far smaller than the wavelength, and a value for a range is a mean over photon energy. The dip is the lowest clear local minimum from 390 to 750 nm, and its place is only rough.", "The lowest plasmon is taken as the first energy at which ε₁ rises through zero with an ε₂ under 2, or under 5 if that zero is sharp. The strongest peak of energy loss can lie far higher. Over 8 eV ε₁ often grazes zero, so the plasmon can be many eV wide, and another zero could have counted. Its energy hasn't been tested against measurement."], "structure": {"cell": {"a": 4.224, "c": 10.531}, "sites": [["Ca", "2g", 0, 0.5, 0.248], ["Pd", "1a", 0, 0, 0], ["Pd", "2g", 0, 0.5, 0.6304], ["Zn", "1b", 0.5, 0.5, 0], ["Ge", "1c", 0.5, 0.5, 0.5], ["Ge", "1d", 0, 0, 0.5], ["Ge", "2g", 0, 0.5, 0.8644]], "relaxed_in": "r²SCAN", "starting_structure": "a calculated one from the Alexandria database"}, "values": {"unscreened_plasma_energy_of_free_electrons_eV": 5.32, "least_unscreened_plasma_energy_over_polarisations_eV": 4.17, "polarisation_of_plasmon_and_onset": "across c", "lowest_plasmon_eV": 13.81, "interband_onset_eV": null, "reflectance_percent": {"450 nm": 38, "550 nm": 60, "633 nm": 68, "650 nm": 69}, "permittivity_at_633_nm": {"ε1": -10, "ε2": 10}, "dip_in_reflectance": {"wavelength_nm": 420, "reflectance_percent": 30}, "interband_ε2": {"0.5 eV": 77, "0.75 eV": 38, "1 eV": 24, "1.25 eV": 21, "1.5 eV": 18, "2 eV": 9.2, "3 eV": 6.4, "5 eV": 6.9}, "plasmonic_quality_−ε1/ε2_at_633_nm": 1.0, "colour_CIELAB": {"L*": 82, "a*": -1, "b*": 22, "C*": 22}, "sunlight_absorbed_by_an_opaque_piece_percent": 33, "daylight_through_a_10_nm_film_percent": 45, "width_of_hyperbolic_range_eV": 0.0, "absorption_of_a_small_sphere_in_water_um2_per_um3": {"400 to 700 nm": 31, "700 to 1350 nm": 4.8}, "mean_interband_ε2_from_800_to_2500_nm": 31}, "ground_state": {"method": "r²SCAN", "program": "dft", "energy_above_hull_meV_per_atom": 43, "magnetic_order": "none"}, "notes_on_the_results": {"notes": ["The free electrons' plasma energy is 5.32 eV (5.8 across c and 4.2 along c). The plasmon is given for light polarised across c, where the crystal conducts best. That polarisation's ε₁ first rises through zero at 2.75 eV, but with an ε₂ of 6.2 that is too damped to count as a plasmon. The lowest zero that is sharp, or has little loss, is the plasmon at 13.81 eV. By axis, the lowest plasmons are: none under 8 eV (a zero at 2.75 eV is too damped) across c and 2.90 eV along c.", "Up to 8 eV, the mean ε₂ of the transitions between bands has a local peak of 8.3 at 3.6 eV. For light polarised across c, the ε₂ of the transitions between bands is already over 1 at 0.3 eV, the lowest energy that is looked at, so no onset is given. A clear window, in which it stays under 1 just above the plasmon, is looked for only where the plasmon lies under 5 eV.", "Between 0.5 and 5 eV, a small sphere of it in water absorbs with its most prominent peak at 2.70 eV, where its cross-section for each volume is 51 μm² per μm³ and ε is −3.1 + 3.8i for the polarisation that absorbs most. By 5 eV that cross-section has risen further, to 61. The sphere's plasmon needs ε₁ near −3.5 and a small ε₂.", "From 4.12 eV to 5.27 eV, ε₁ is negative for one polarisation and positive for another, and that is the widest of several such stretches. But to count as hyperbolic it has to be larger in size than ε₂ in both, and no such range is 0.05 eV wide. Within that stretch it comes nearest at 5.04 eV, where ε is 0.65 + 6.8i across c and −1.8 + 7.3i along c."]}, "run_times": {"this_property": ["r²SCAN single point with independent-particle optics (10 atoms, 300 k-points, 75-point k-mesh for the optics, 154 bands, k·p interpolation between the k-points): 84 s on 4 vCPUs (AMD EPYC)."]}}